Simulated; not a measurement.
{"material": "amorphous SiO₂/largely crystalline HfO₂ with an oxide layer of 75% Al and 25% Sn", "family": "dipole layers between amorphous silica and largely crystalline hafnia", "design": {"dopant": "Sn", "codopant": "Al", "share": 75}, "added_cations_1e14_per_cm2": {"Al": 5.44, "Sn": 1.81}, "method": "Learned potentials made this structure. NEP89 quenched the two films, and PET-MAD relaxed them, and then, with every mass set to 25 u, melted the middle of the stack at 5000 K, held it at 3200 K for 4.5 ps, cooled it to 1400 K in 9 ps and then to 100 K, and relaxed it. r²SCAN at 500 eV (PAW, Γ point, dipole correction) then relaxed it for up to 12 steps, towards 0.12 eV/Å. Atoms tagged 0 stayed where the potentials put them, and those tagged 2 moved as one body. The undoped stacks' and crystalline oxides' values were calculated beforehand in the DFT code, with the same PAW files. A threshold shift is the vacuum step of a blank, which is the same stack with a layer of HfO₂, less this stack's.", "check_against_measurements": "This method missed its check: for six elements, differences between mean shifts were 0.32 V off, where 0.25 was allowed and predicting no change gives 0.44. That supports a large change's direction, and not its size. The other quantities are unchecked. Measured with Al alone, in other stacks: +40 mV for each 10¹⁴/cm² (Suarez-Segovia et al., IEEE Electron Device Letters), and +0.12 V for 0.56 nm of its oxide (Zheng et al., IEEE Transactions on Electron Devices, 2022). No measured shift was compared for Sn.", "limits": "There is no silicon channel, gate metal or fixed charge, and the layer was put at the interface by hand. The potentials have no explicit long-range electrostatics. PET-MAD's energies favour large dipoles more than r²SCAN's do, so it probably exaggerates differences between layers. The slab's free faces can set its gap. The melt's height is fixed by an assumed volume for each oxide, which the added thickness mostly repeats.", "note": "This is one small glass. Its step scatters from glass to glass by 0.6 to 1.2 V, depending on the layer, so only the mean of many is a prediction. A state's shares are as the DFT code divides it among the atoms, and another division would give other shares.", "zero_of_the_shifts": "The blank only adds HfO₂ to HfO₂, which should shift nothing, yet its vacuum step lies 0.26 ± 0.05 V from that of the stack with no layer, for an unknown cause. So the zero of these shifts is unsure by about that much, and those from the blank were mostly more negative than the measured ones. This layer's mean shift is negative from the blank and positive from the stack with no layer, so the calculation doesn't show which way it moves a threshold.", "threshold_shift_of_all_cells_V": {"mean": -0.05, "standard_error": 0.076, "cells": 117, "mean_from_the_stack_with_no_layer": 0.253}, "r2SCAN": {"vacuum_step_hafnia_less_silica_eV": -1.811, "slab_gap_eV": 3.655, "highest_filled_state_shares": {"O": 0.95, "Si": 0.01, "Hf": 0.01, "Sn": 0.01, "Al": 0.02}, "lowest_empty_state_shares": {"O": 0.52, "Si": 0.01, "Hf": 0.23, "Sn": 0.21, "Al": 0.03}, "threshold_shift_V": 0.24, "largest_force_left_eV_per_angstrom": 0.065, "dopants": {"Al": {"effective_coordination_number": 4.33, "oxygen_bond_angstrom": 1.808, "share_of_its_oxygens_on_Si": 0.26, "share_of_its_oxygens_on_Hf": 0.78}, "Sn": {"effective_coordination_number": 5.41, "oxygen_bond_angstrom": 2.06, "share_of_its_oxygens_on_Si": 0.27, "share_of_its_oxygens_on_Hf": 0.64}}, "Si_O_Si_bridges": 42, "oxygens_on_one_Si": 12, "O_O_bonds": 0}, "structure_from_the_learned_potentials": {"cell_angstrom": [10.5, 10.5, 29.0], "elements": "O Si Si O O Si Si O O Si O O O O O O Si Si O O O O O Si O O O O O Si O O Si Si Si O O O O O Si O Si O O Si O Si O O O O O O Si Si Si O Si O Si O O O O O Si Si Si O O O O O O O Hf O O Hf Hf O Hf O Hf O O Hf O O O Hf O O Hf O Hf O O Hf O O O O Hf O O O Hf Hf O O O Hf O Hf O Hf O O O Hf O Hf O Hf O O O Hf O O Hf O O Hf O Hf O O O Hf O O Sn O Al O O O O Sn Al O O O Al O Al O Al O O Al O", "tags": "011101101001001000001100111100000101100011010011010001100011010011011000122121121211212112122221111211222212211222212111211221121211122122112122111111111111111111111", "positions_angstrom": [[3.617, 1.126, 7.605], [1.744, 1.049, 11.05], [8.425, 0.81, 12.403], [8.63, 1.122, 10.798], [2.63, 7.328, 5.778], [7.212, 5.858, 11.785], [5.33, 3.903, 12.002], [6.095, 4.151, 6.015], [7.518, 7.14, 12.744], [1.507, 3.139, 6.401], [9.418, 0.23, 6.232], [1.981, 8.199, 10.255], [2.141, 4.634, 6.162], [0.182, 6.115, 6.224], [5.796, 3.299, 10.531], [10.441, 2.784, 6.068], [6.279, 2.517, 6.205], [1.749, 6.162, 6.554], [7.219, 9.412, 7.084], [8.988, 1.961, 8.155], [2.242, 10.153, 11.806], [9.596, 1.356, 13.448], [2.459, 2.173, 5.504], [8.832, 9.543, 7.184], [6.724, 4.55, 12.587], [4.366, 8.428, 11.278], [9.226, 7.954, 10.917], [2.487, 7.548, 12.897], [9.32, 8.074, 6.788], [2.61, 7.685, 8.874], [4.846, 8.746, 6.545], [6.202, 2.205, 7.804], [6.778, 5.261, 7.006], [8.715, 8.2, 12.431], [9.443, 6.507, 7.16], [0.512, 0.886, 9.966], [7.025, 1.428, 12.877], [1.699, 2.822, 7.996], [9.465, 6.393, 8.791], [7.808, 2.2, 5.754], [8.959, 5.926, 17.788], [6.045, 6.378, 10.785], [3.26, 8.761, 6.321], [0.543, 6.067, 11.083], [5.09, 1.649, 5.489], [9.194, 1.832, 6.53], [2.943, 1.599, 10.095], [2.758, 8.612, 11.631], [9.324, 9.931, 8.683], [8.514, 5.446, 10.951], [3.969, 6.852, 9.187], [2.619, 8.9, 7.799], [6.53, 4.688, 8.505], [9.842, 9.476, 15.734], [5.583, 1.489, 13.604], [3.077, 2.262, 8.632], [6.088, 8.315, 7.451], [6.265, 6.781, 6.961], [9.645, 6.456, 10.377], [1.379, 2.125, 12.166], [3.602, 1.123, 5.974], [4.748, 2.632, 12.824], [8.343, 5.433, 6.661], [1.749, 6.509, 8.162], [8.304, 9.718, 12.644], [9.928, 7.798, 13.466], [5.746, 3.326, 8.882], [9.489, 0.896, 9.402], [5.111, 7.5, 10.149], [5.972, 8.356, 9.084], [3.092, 10.142, 5.471], [4.138, 3.494, 8.732], [1.678, 4.329, 17.918], [0.242, 7.872, 21.505], [0.29, 9.623, 23.46], [0.972, 0.779, 17.472], [1.656, 9.622, 21.985], [4.964, 7.793, 14.958], [6.434, 2.58, 19.912], [6.905, 2.615, 22.004], [0.238, 7.976, 19.24], [5.494, 0.87, 21.515], [1.205, 4.579, 15.853], [2.119, 4.992, 13.97], [9.497, 4.366, 23.096], [4.748, 6.745, 17.949], [8.349, 9.619, 23.525], [0.152, 4.218, 19.335], [1.868, 8.028, 18.007], [8.016, 4.365, 21.717], [6.756, 8.215, 17.741], [6.905, 6.116, 22.003], [3.092, 9.62, 23.52], [8.351, 6.119, 23.525], [1.656, 2.621, 21.983], [6.698, 9.6, 19.99], [5.687, 7.938, 19.421], [4.263, 9.415, 19.213], [6.077, 3.166, 17.328], [6.908, 9.617, 21.999], [1.345, 9.725, 19.827], [9.91, 4.71, 17.259], [5.535, 2.615, 23.476], [5.489, 4.364, 21.517], [1.655, 6.122, 21.985], [2.771, 7.872, 21.701], [9.402, 5.991, 19.376], [8.019, 7.867, 21.712], [9.495, 7.868, 23.095], [3.759, 6.142, 14.053], [6.532, 6.114, 19.923], [5.491, 7.861, 21.517], [8.35, 2.615, 23.529], [9.497, 0.868, 23.094], [5.536, 6.113, 23.476], [10.326, 0.947, 15.724], [0.239, 4.37, 21.504], [5.518, 0.735, 19.429], [3.696, 9.866, 16.352], [9.588, 7.407, 17.374], [0.292, 2.621, 23.461], [2.764, 10.015, 17.999], [9.462, 9.708, 18.752], [4.238, 4.369, 23.098], [5.534, 9.617, 23.466], [2.855, 6.143, 18.111], [1.485, 6.185, 19.777], [2.773, 0.869, 21.699], [9.512, 2.604, 19.272], [4.238, 7.868, 23.098], [0.198, 6.252, 15.18], [7.395, 5.57, 17.467], [0.001, 0.899, 19.354], [2.769, 4.374, 21.701], [0.291, 6.119, 23.462], [8.049, 9.526, 17.008], [0.244, 0.875, 21.503], [4.239, 0.868, 23.096], [0.72, 2.66, 15.071], [1.579, 2.6, 19.733], [8.022, 0.868, 21.709], [5.965, 4.322, 19.107], [3.092, 2.62, 23.512], [3.092, 6.122, 23.517], [6.219, 6.806, 16.253], [6.589, 10.258, 15.753], [6.794, 1.57, 16.517], [5.217, 5.19, 15.338], [4.808, 0.113, 13.772], [3.295, 3.209, 16.469], [3.72, 1.365, 18.586], [0.583, 6.042, 13.076], [0.248, 2.766, 13.285], [5.823, 2.221, 15.098], [4.312, 5.134, 12.434], [4.004, 4.351, 18.913], [4.94, 3.536, 15.996], [7.887, 7.753, 15.532], [2.941, 2.983, 18.277], [8.604, 1.354, 16.393], [4.995, 9.607, 15.186], [6.842, 0.589, 17.999], [10.098, 4.348, 13.251], [9.668, 7.695, 15.355], [2.716, 5.988, 16.161]]}, "structure_after_r2SCAN": {"cell_angstrom": [10.5, 10.5, 29.0], "elements": "O Si Si O O Si Si O O Si O O O O O O Si Si O O O O O Si O O O O O Si O O Si Si Si O O O O O Si O Si O O Si O Si O O O O O O Si Si Si O Si O Si O O O O O Si Si Si O O O O O O O Hf O O Hf Hf O Hf O Hf O O Hf O O O Hf O O Hf O Hf O O Hf O O O O Hf O O O Hf Hf O O O Hf O Hf O Hf O O O Hf O Hf O Hf O O O Hf O O Hf O O Hf O Hf O O O Hf O O Sn O Al O O O O Sn Al O O O Al O Al O Al O O Al O", "tags": "011101101001001000001100111100000101100011010011010001100011010011011000122121121211212112122221111211222212211222212111211221121211122122112122111111111111111111111", "positions_angstrom": [[3.617, 1.126, 7.605], [1.745, 1.029, 10.997], [8.37, 0.766, 12.298], [8.63, 1.11, 10.733], [2.63, 7.328, 5.778], [7.189, 5.821, 11.751], [5.291, 3.889, 11.925], [6.095, 4.151, 6.015], [7.49, 7.106, 12.703], [1.507, 3.139, 6.401], [9.418, 0.23, 6.232], [1.973, 8.196, 10.249], [2.141, 4.634, 6.162], [0.182, 6.115, 6.224], [5.836, 3.255, 10.507], [10.441, 2.784, 6.068], [6.279, 2.517, 6.205], [1.749, 6.162, 6.554], [7.219, 9.412, 7.084], [8.988, 1.961, 8.155], [2.224, 10.152, 11.791], [9.554, 1.301, 13.331], [2.459, 2.173, 5.504], [8.832, 9.543, 7.184], [6.676, 4.523, 12.554], [4.366, 8.427, 11.262], [9.173, 7.928, 10.854], [2.483, 7.556, 12.858], [9.32, 8.074, 6.788], [2.61, 7.685, 8.874], [4.846, 8.746, 6.545], [6.202, 2.205, 7.804], [6.778, 5.261, 7.006], [8.671, 8.172, 12.364], [9.443, 6.507, 7.16], [0.529, 0.864, 9.909], [6.974, 1.418, 12.71], [1.699, 2.822, 7.996], [9.465, 6.393, 8.791], [7.808, 2.2, 5.754], [8.958, 5.82, 17.54], [6.046, 6.359, 10.742], [3.26, 8.761, 6.321], [0.538, 6.041, 11.006], [5.09, 1.649, 5.489], [9.194, 1.832, 6.53], [2.967, 1.573, 10.082], [2.76, 8.62, 11.609], [9.324, 9.931, 8.683], [8.508, 5.408, 10.944], [3.969, 6.852, 9.187], [2.619, 8.9, 7.799], [6.53, 4.688, 8.505], [9.842, 9.398, 15.538], [5.515, 1.428, 13.398], [3.077, 2.262, 8.632], [6.088, 8.315, 7.451], [6.265, 6.781, 6.961], [9.618, 6.433, 10.353], [1.341, 2.122, 12.077], [3.602, 1.123, 5.974], [4.666, 2.611, 12.702], [8.343, 5.433, 6.661], [1.749, 6.509, 8.162], [8.235, 9.683, 12.575], [9.925, 7.762, 13.335], [5.746, 3.326, 8.882], [9.504, 0.895, 9.362], [5.112, 7.496, 10.136], [5.972, 8.356, 9.084], [3.092, 10.142, 5.471], [4.138, 3.494, 8.732], [1.68, 4.269, 17.67], [0.23, 7.791, 21.207], [0.279, 9.542, 23.162], [0.971, 0.691, 17.216], [1.645, 9.54, 21.687], [4.983, 7.727, 14.737], [6.429, 2.498, 19.622], [6.894, 2.533, 21.706], [0.248, 7.894, 18.962], [5.482, 0.788, 21.217], [1.203, 4.46, 15.63], [2.086, 4.888, 13.747], [9.485, 4.284, 22.798], [4.739, 6.678, 17.677], [8.337, 9.538, 23.227], [0.141, 4.12, 19.06], [1.864, 7.957, 17.722], [8.005, 4.283, 21.419], [6.736, 8.14, 17.465], [6.894, 6.034, 21.705], [3.08, 9.538, 23.222], [8.339, 6.038, 23.227], [1.644, 2.539, 21.684], [6.686, 9.523, 19.694], [5.668, 7.875, 19.138], [4.243, 9.346, 18.926], [6.064, 3.09, 17.073], [6.897, 9.535, 21.701], [1.332, 9.641, 19.541], [9.908, 4.611, 16.992], [5.524, 2.534, 23.178], [5.478, 4.283, 21.219], [1.643, 6.04, 21.687], [2.76, 7.79, 21.403], [9.373, 5.852, 19.128], [8.008, 7.785, 21.414], [9.484, 7.786, 22.797], [3.697, 6.117, 13.907], [6.523, 6.048, 19.632], [5.479, 7.779, 21.218], [8.338, 2.533, 23.231], [9.486, 0.787, 22.796], [5.524, 6.032, 23.178], [10.306, 0.857, 15.471], [0.228, 4.289, 21.206], [5.494, 0.662, 19.142], [3.678, 9.787, 16.061], [9.604, 7.3, 17.152], [0.281, 2.539, 23.163], [2.75, 9.945, 17.702], [9.438, 9.628, 18.484], [4.227, 4.287, 22.799], [5.523, 9.536, 23.168], [2.857, 6.077, 17.838], [1.478, 6.123, 19.496], [2.762, 0.788, 21.401], [9.51, 2.512, 18.99], [4.227, 7.786, 22.799], [0.231, 6.202, 15.015], [7.401, 5.477, 17.195], [-0.019, 0.801, 19.068], [2.758, 4.292, 21.403], [0.28, 6.038, 23.164], [8.023, 9.46, 16.748], [0.233, 0.793, 21.205], [4.228, 0.786, 22.798], [0.706, 2.581, 14.897], [1.585, 2.523, 19.447], [8.01, 0.786, 21.411], [5.962, 4.249, 18.836], [3.081, 2.539, 23.214], [3.081, 6.041, 23.219], [6.235, 6.721, 16.005], [6.581, 10.189, 15.475], [6.787, 1.509, 16.263], [5.218, 5.124, 15.125], [4.772, 0.032, 13.511], [3.259, 3.155, 16.199], [3.71, 1.297, 18.288], [0.542, 5.968, 12.966], [0.178, 2.736, 13.153], [5.764, 2.124, 14.895], [4.268, 5.12, 12.28], [4.006, 4.276, 18.628], [4.915, 3.47, 15.755], [7.905, 7.678, 15.324], [2.931, 2.912, 18.014], [8.598, 1.269, 16.16], [4.996, 9.533, 14.923], [6.81, 0.514, 17.721], [10.005, 4.303, 13.168], [9.688, 7.62, 15.196], [2.726, 5.925, 15.9]]}, "run_times": ["melt and quench of 2 cells with the learned potential PET-MAD, 64 runs (165 atoms): 2,051 to 6,573 s each on 4 vCPUs (AMD EPYC, Intel Xeon).", "r²SCAN relaxation, 127 runs (165 atoms): 98 to 1,062 s each on 16 vCPUs (AMD EPYC, Intel Xeon).", "HSE06 single point, 3 runs (165 atoms): 389 to 684 s each on 16 vCPUs (AMD EPYC)."]}